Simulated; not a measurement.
{"formula": "WP", "space_group": "Pnma", "property": "electric field gradients and quadrupole couplings", "method": {"name": "r²SCAN", "program": "dft", "known_error": "In our tests on 74 crystals, 83 quadrupole couplings of various elements lay typically 10% from the measured ones, and within 25% four times in five, though small ones can be far off."}, "notes": ["The gradients are for atoms at rest. Vzz is the tensor's principal value of largest size.", "Spin–orbit coupling is left out, which can move the gradients at and beside W. In our tests it moved some heavy elements' by next to nothing, and Bi's in Bi₂Se₃ by over half.", "We haven't compared a gradient at W with measurement, so the known error doesn't cover it.", "The remaining notes are on the crystal's structure and ground state.", "A real form can lie above another if it is made at high pressure or temperature. DFT can also misrank two forms, as r²SCAN puts rutile above anatase, and hcp Co above bcc."], "caution": "Some of these results are doubtful; see the notes after them.", "values": {"sites": {"W": {"Vzz_1e21_V_per_m2": 13.3, "asymmetry": 0.96}, "P": {"Vzz_1e21_V_per_m2": -2.43, "asymmetry": 0.78, "Vzz_axis": "at 25° to its shortest bond (to W)"}}}, "structure": {"cell": {"a": 5.738, "b": 3.265, "c": 6.208}, "sites": [["W", "4c", 0.0137, 0.25, 0.1875], ["P", "4c", 0.1851, 0.25, 0.5673]], "relaxed_in": "r²SCAN", "starting_structure": "a calculated one from the Materials Project"}, "ground_state": {"method": "r²SCAN", "program": "dft", "energy_above_hull_meV_per_atom": 34, "magnetic_order": "none"}, "notes_on_the_results": {"notes": ["By Löwdin's projections, P's p orbital along the axis of Vzz holds 1.26 electrons, and the two across it 1.17 each on average. These counts move charge from anions to cations, so they compare only between sites with like neighbours, and to about 0.03 electron. In our tests an imbalance of under 0.2 electron followed the gradient poorly.", "At W, a coarser mesh of k-points may change the gradient by up to a quarter, or by 0.04 × 10²¹ V/m² where it is small.", "Where the asymmetry is near 1, Vzz's sign and axis say little.", "The remaining notes are on the crystal's structure and ground state.", "The crystal lies 34 meV per atom above another structure of this formula, one built by analogy with a form of MoP, in space group P-6m2."]}, "run_times": {"this_property": ["r²SCAN single point with electric field gradients, 2 runs (8 atoms): 9 s (1,568 k-points) and 13 s (3,240 k-points) on 16 vCPUs (AMD EPYC).", "r²SCAN single point (8 atoms, 792 k-points): 24 s on 4 vCPUs (Intel Xeon).", "Together these used 7.5 vCPU-minutes."]}}